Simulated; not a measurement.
{"material": "Nb(110) on ThO₂(111) (fluorite structure)", "family": "metal films on oxides and halides", "design": {"metal": "Nb(110)", "substrate": "ThO2(111)"}, "interface": "Nb(110) on ThO₂(111) (fluorite structure)", "metal_structure": "bcc", "model": "A clean film on a clean face, at 0 K. It is strained to a common cell with at least six of its atoms to a layer, and never to a smaller one or a multiple of that, even where the two lattices match, so it usually meets the face at many different sites. The work of adhesion is the work to part them, or twice the metal's surface energy if that is less. The contact angle follows from it by the Young–Dupré equation.", "method": "r²SCAN+rVV10 with PAW at 450 eV, in the DFT code. The learned potential PET-MAD searched for the face's reconstruction and the film's placing, and DFT relaxed the lowest that it found, with the ceramic's lower half held and the film's outer layers rigid. There is no dipole correction. Each material's crystal and surface energy, and an insulator's band edges, were calculated once beforehand, and aren't among this design's timed runs.", "check_against_measurements": {"summary": "The work of adhesion was compared with published wetting, mostly read at second hand (Harding 1970, Ogino 1973, Li 1992, Gladkikh 2015, and others). Nearly all is of liquid drops, whose works were divided by 0.78, the median ratio of the liquids' measured tensions to the calculated surface energies. On 46 pairs, changes were 0.73 J/m² off, against 0.84 for predicting none, but changes of substrate alone were no better than predicting none, and Fe, Co and Ni on silica came out about 1 J/m² too low. So the least change is supported only for a change of metal. A single contact angle, fitted to all pairs, does better, at 0.60. Pairs that reacted in the laboratory were left out, though some are allowed here, such as Ti on MgO. The angle was not scored, and the height and the barrier are unchecked. Three pairs that were found later, on Y₂O₃ and BaTiO₃, were missed by 0.4 to 0.6 J/m², and leave those figures nearly as they are. Only 16 of the listed crystals were compared, so the rest are unchecked, as are films of Sb, Bi and compounds.", "properties": {"work of adhesion": {"bar": "missed, with an error in a change of 0.73 J/m² where at most 0.45 was allowed, and 73% of signs right where 80% were needed", "least_change_taken_as_resolved": "0.8 J/m²"}}, "failed": {"a work of adhesion's change between two substrates": "an error in a change of 0.68 J/m², against a bar of 0.45 and 0.60 for predicting no change"}}, "work_of_adhesion_J_per_m2": 1.52, "work_to_part_J_per_m2": 1.52, "work_to_part_before_sides_relax_J_per_m2": 2.23, "work_to_part_by_PET_MAD_J_per_m2": 1.15, "given_back_as_sides_relax_J_per_m2": {"film": 0.19, "ceramic": 0.53}, "contact_angle_degrees": 113, "metal_surface_energy_J_per_m2": 2.48, "ceramic_surface_energy_mean_of_both_faces_J_per_m2": 1.17, "first_layer_above_highest_ceramic_atom_angstrom": 1.58, "first_layer_to_nearest_ceramic_atom": {"Nb–O": {"least_angstrom": 2.15, "mean_angstrom": 2.33, "film_atoms": 12, "film_atoms_near_the_least": 11, "near_means_within_angstrom": 0.35}, "Nb–Th": {"least_angstrom": 3.13, "mean_angstrom": 3.3, "film_atoms": 12, "film_atoms_near_the_least": 9, "near_means_within_angstrom": 0.35}}, "in_the_top_angstrom_of_a_cell_of_the_bare_face": "1 O and 1 Th", "area_angstrom2": 94.6, "film_principal_strains": [0.0382, -0.0111], "angle_as_laid_between_film_shortest_in_plane_bond_and_face_shortest_repeat_degrees": 23.4, "k_mesh": [4, 2, 1], "electron_barrier_with_HSE06_edges_eV": 1.64, "ceramic_HSE06_gap_on_its_mesh_eV": 6.26, "barrier_range_over_the_middle_atoms_eV": 0.15, "barrier_definition": "The bulk's HSE06 conduction edge, lined up on the electrostatic potential at the slab's middle atoms, less the slab's r²SCAN+rVV10 Fermi level. The range is the span of those atoms' line-ups. That span is between single sites of a thin, relaxed slab, and isn't the mean's error. In 173 test designs the innermost atoms alone moved the mean by at most about 0.25 eV.", "bulk_HSE06_and_r2SCAN_edges_seconds_on_16_CPUs": 8, "structure_relaxed_by_PET_MAD": {"cell_angstrom": [[5.926, 3.421, 0.0], [-3.951, 13.685, 0.0], [0.0, 0.0, 28.156]], "elements": ["O", "O", "O", "O", "O", "O", "O", "Th", "Th", "Th", "Th", "Th", "Th", "Th", "O", "O", "O", "O", "O", "O", "O", "O", "O", "O", "O", "O", "O", "O", "Th", "Th", "Th", "Th", "Th", "Th", "Th", "O", "O", "O", "O", "O", "O", "O", "O", "O", "O", "O", "O", "O", "O", "Th", "Th", "Th", "Th", "Th", "Th", "Th", "O", "O", "O", "O", "O", "O", "O", "Nb", "Nb", "Nb", "Nb", "Nb", "Nb", "Nb", "Nb", "Nb", "Nb", "Nb", "Nb", "Nb", "Nb", "Nb", "Nb", "Nb", "Nb", "Nb", "Nb", "Nb", "Nb", "Nb", "Nb", "Nb", "Nb", "Nb", "Nb", "Nb", "Nb", "Nb", "Nb", "Nb", "Nb", "Nb", "Nb", "Nb", "Nb", "Nb", "Nb", "Nb", "Nb", "Nb", "Nb", "Nb", "Nb", "Nb", "Nb"], "positions_angstrom": [[1.974, 12.545, 5.5], [-1.977, 12.545, 5.5], [3.949, 9.124, 5.5], [-0.001, 9.124, 5.5], [3.949, 2.282, 5.5], [-0.001, 2.282, 5.5], [1.974, 5.703, 5.5], [-0.002, 11.405, 6.263], [1.973, 14.827, 6.263], [1.973, 7.984, 6.263], [-1.977, 7.984, 6.263], [1.973, 1.142, 6.263], [3.948, 4.563, 6.263], [-0.002, 4.563, 6.263], [-1.977, 10.264, 7.082], [-0.001, 13.685, 7.082], [-0.001, 6.842, 7.082], [1.974, 10.264, 7.082], [5.924, 3.421, 7.082], [1.974, 3.421, 7.082], [3.949, 6.842, 7.082], [-0.0, 11.404, 8.637], [1.975, 14.825, 8.637], [1.975, 7.982, 8.637], [-1.975, 7.982, 8.637], [-1.975, 14.825, 8.637], [3.95, 4.561, 8.637], [-0.0, 4.561, 8.637], [-1.975, 10.264, 9.46], [0.0, 13.685, 9.46], [0.0, 6.842, 9.46], [1.975, 10.264, 9.46], [0.0, 0.0, 9.46], [1.975, 3.421, 9.46], [3.95, 6.842, 9.46], [1.967, 12.513, 10.292], [-1.954, 12.563, 10.333], [3.972, 9.091, 10.322], [-0.022, 9.16, 10.325], [-0.021, 15.956, 10.292], [0.023, 2.293, 10.332], [1.946, 5.715, 10.295], [-2.096, 10.274, 11.973], [0.085, 13.692, 11.964], [0.022, 6.894, 11.925], [2.029, 10.256, 11.922], [-0.052, -0.028, 11.953], [2.022, 3.494, 11.961], [3.902, 6.746, 11.972], [1.972, 12.459, 12.707], [-1.932, 12.572, 12.731], [3.945, 9.103, 12.723], [-0.027, 9.131, 12.727], [3.937, 2.278, 12.724], [0.042, 2.317, 12.729], [1.908, 5.746, 12.709], [0.004, 11.337, 13.393], [1.806, 15.028, 14.147], [2.034, 8.05, 13.795], [-1.896, 8.004, 13.8], [1.954, 1.133, 13.396], [4.015, 4.334, 14.139], [-0.052, 4.604, 13.396], [2.36, 6.862, 15.729], [2.358, 3.943, 15.672], [1.922, 1.122, 15.498], [0.644, 13.776, 15.674], [0.071, 10.98, 15.51], [-0.394, 7.767, 15.623], [-0.345, 4.85, 15.512], [5.078, 5.582, 15.765], [4.898, 2.845, 15.704], [-2.507, 11.902, 15.772], [3.164, 12.333, 15.732], [2.569, 9.49, 15.618], [3.961, 7.632, 17.956], [3.655, 4.803, 17.982], [3.351, 1.949, 17.973], [2.024, 14.475, 17.984], [1.644, 11.62, 17.974], [1.302, 8.779, 17.909], [0.991, 5.897, 17.976], [0.719, 3.073, 18.001], [0.397, 0.244, 17.986], [-0.938, 12.795, 18.001], [-1.297, 9.9, 17.955], [-1.636, 7.022, 17.912], [2.501, 6.784, 20.326], [2.172, 3.933, 20.326], [1.842, 1.082, 20.326], [0.526, 13.626, 20.326], [0.196, 10.775, 20.326], [-0.133, 7.924, 20.326], [-0.462, 5.073, 20.326], [5.135, 5.644, 20.326], [4.805, 2.792, 20.326], [-2.437, 11.916, 20.326], [3.159, 12.486, 20.326], [2.83, 9.635, 20.326], [3.982, 7.639, 22.656], [3.653, 4.788, 22.656], [3.324, 1.937, 22.656], [2.007, 14.482, 22.656], [1.678, 11.631, 22.656], [1.349, 8.78, 22.656], [1.02, 5.929, 22.656], [0.69, 3.078, 22.656], [0.361, 0.227, 22.656], [-0.956, 12.771, 22.656], [-1.285, 9.92, 22.656], [-1.614, 7.069, 22.656]]}, "structure_relaxed_by_DFT": {"cell_angstrom": [[5.926, 3.421, 0.0], [-3.951, 13.685, 0.0], [0.0, 0.0, 28.156]], "elements": ["O", "O", "O", "O", "O", "O", "O", "Th", "Th", "Th", "Th", "Th", "Th", "Th", "O", "O", "O", "O", "O", "O", "O", "O", "O", "O", "O", "O", "O", "O", "Th", "Th", "Th", "Th", "Th", "Th", "Th", "O", "O", "O", "O", "O", "O", "O", "O", "O", "O", "O", "O", "O", "O", "Th", "Th", "Th", "Th", "Th", "Th", "Th", "O", "O", "O", "O", "O", "O", "O", "Nb", "Nb", "Nb", "Nb", "Nb", "Nb", "Nb", "Nb", "Nb", "Nb", "Nb", "Nb", "Nb", "Nb", "Nb", "Nb", "Nb", "Nb", "Nb", "Nb", "Nb", "Nb", "Nb", "Nb", "Nb", "Nb", "Nb", "Nb", "Nb", "Nb", "Nb", "Nb", "Nb", "Nb", "Nb", "Nb", "Nb", "Nb", "Nb", "Nb", "Nb", "Nb", "Nb", "Nb", "Nb", "Nb", "Nb", "Nb"], "positions_angstrom": [[1.974, 12.545, 5.5], [-1.977, 12.545, 5.5], [3.949, 9.124, 5.5], [-0.001, 9.124, 5.5], [3.949, 2.282, 5.5], [-0.001, 2.282, 5.5], [1.974, 5.703, 5.5], [-0.002, 11.405, 6.263], [1.973, 14.827, 6.263], [1.973, 7.984, 6.263], [-1.977, 7.984, 6.263], [1.973, 1.142, 6.263], [3.948, 4.563, 6.263], [-0.002, 4.563, 6.263], [-1.977, 10.264, 7.082], [-0.001, 13.685, 7.082], [-0.001, 6.842, 7.082], [1.974, 10.264, 7.082], [5.924, 3.421, 7.082], [1.974, 3.421, 7.082], [3.949, 6.842, 7.082], [-0.0, 11.404, 8.637], [1.975, 14.825, 8.637], [1.975, 7.982, 8.637], [-1.975, 7.982, 8.637], [-1.975, 14.825, 8.637], [3.95, 4.561, 8.637], [-0.0, 4.561, 8.637], [-1.975, 10.264, 9.46], [0.0, 13.685, 9.46], [0.0, 6.842, 9.46], [1.975, 10.264, 9.46], [0.0, 0.0, 9.46], [1.975, 3.421, 9.46], [3.95, 6.842, 9.46], [1.968, 12.522, 10.262], [-1.963, 12.549, 10.303], [3.969, 9.101, 10.282], [-0.011, 9.15, 10.284], [-0.021, 15.954, 10.253], [0.012, 2.289, 10.301], [1.952, 5.709, 10.264], [-2.071, 10.238, 11.906], [0.08, 13.695, 11.903], [0.017, 6.897, 11.872], [2.029, 10.254, 11.869], [-0.065, -0.037, 11.882], [2.025, 3.486, 11.901], [3.888, 6.77, 11.902], [1.956, 12.485, 12.691], [-1.957, 12.55, 12.71], [3.957, 9.102, 12.681], [-0.012, 9.135, 12.685], [3.919, 2.264, 12.69], [0.016, 2.296, 12.709], [1.92, 5.716, 12.692], [0.022, 11.346, 13.29], [1.84, 14.982, 14.035], [1.97, 8.063, 13.749], [-1.929, 7.921, 13.781], [1.949, 1.126, 13.288], [4.011, 4.373, 14.029], [-0.034, 4.613, 13.294], [2.467, 6.894, 15.684], [2.416, 3.958, 15.662], [1.966, 1.141, 15.44], [0.678, 13.812, 15.662], [0.1, 11.042, 15.466], [-0.23, 7.831, 15.595], [-0.273, 4.845, 15.472], [5.148, 5.613, 15.74], [4.96, 2.875, 15.617], [-2.446, 11.936, 15.742], [3.237, 12.405, 15.684], [2.716, 9.604, 15.581], [4.029, 7.665, 17.864], [3.717, 4.832, 17.915], [3.407, 1.977, 17.901], [2.082, 14.506, 17.918], [1.703, 11.656, 17.879], [1.366, 8.82, 17.842], [1.061, 5.927, 17.879], [0.784, 3.105, 17.921], [0.461, 0.278, 17.9], [-0.877, 12.829, 17.922], [-1.233, 9.94, 17.865], [-1.568, 7.054, 17.841], [2.56, 6.812, 20.198], [2.231, 3.96, 20.198], [1.901, 1.109, 20.198], [0.584, 13.654, 20.198], [0.255, 10.803, 20.198], [-0.074, 7.952, 20.198], [-0.403, 5.101, 20.198], [5.193, 5.671, 20.198], [4.864, 2.82, 20.198], [-2.378, 11.943, 20.198], [3.218, 12.514, 20.198], [2.889, 9.662, 20.198], [4.041, 7.667, 22.528], [3.712, 4.816, 22.528], [3.383, 1.965, 22.528], [2.066, 14.509, 22.528], [1.737, 11.658, 22.528], [1.408, 8.807, 22.528], [1.078, 5.956, 22.528], [0.749, 3.105, 22.528], [0.42, 0.254, 22.528], [-0.897, 12.799, 22.528], [-1.226, 9.948, 22.528], [-1.555, 7.097, 22.528]]}, "notes_on_the_results": {"warnings": ["The ceramic's top, from which the height is taken, is at its highest O, and 0.62 Å above the bare face's. Of the atoms in its outer 1 Å, 4 of 7 O have risen by 0.33 to 0.62 Å and 3 of 7 O have sunk by 0.13 Å. The rest have kept their heights within 0.1 Å."]}, "run_times": ["search of a film's placings with PET-MAD (111 atoms): 63 s on 16 vCPUs (Intel Xeon).", "r²SCAN+rVV10 relaxation of a slab, 5 runs (48 to 111 atoms): 51 to 712 s each on 16 vCPUs (AMD EPYC, Intel Xeon).", "r²SCAN+rVV10 levels of a slab (111 atoms): 108 s on 16 vCPUs (Intel Xeon)."]}